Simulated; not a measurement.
{"formula": "Na6CaO4", "space_group": "P6_3mc", "property": "relaxed structure and formation energy", "method": {"name": "r²SCAN", "program": "dft", "known_error": "On oxides and halides in our tests, it missed measured formation enthalpies by 0.07 eV per atom and volumes by 1% on average. Its competing phases and elements may have used any of our builds. Put on one zero, their energies agreed within 0.13 meV per atom in nine of ten, but about one magnetic run in fifty ended in another state."}, "notes": ["The hull is built from a list of measured and predicted phases of these elements, in the same method. Most of those were relaxed by a learned potential and then loosely by DFT, which in a few left the potential's cell as it was.", "A label such as Na1 counts that element's sites, in the structure's order.", "The formation energy is relative to bcc Na, fcc Ca and O₂ molecules.", "The gap in r²SCAN is typically 20 to 30% too narrow, by our tests."], "values": {"formation_energy_eV_per_atom": -1.592, "energy_above_hull_meV_per_atom": 103, "cohesive_energy_eV_per_atom": 3.4, "band_gap_eV": 2.79, "gap_is_direct": false, "least_direct_gap_eV": 2.83, "density_g_per_cm3": 2.52, "volume_Å3_per_atom": 14.52, "magnetic_order": "none", "dimensions_of_bonding": 3, "is_polar": true, "nearest_neighbours_Å": {"Ca–O": 2.15, "Na–O": 2.24}, "neighbours": {"Na1": "4 O (2 at 2.31, 1 at 2.43 and 1 at 2.76 Å) [NaO₄, with angles of 86, 101, 109 and 136°]", "Na2": "5 O (1 at 2.24, 2 at 2.53 and 2 at 2.86 Å) [NaO₅ square pyramid; 1 more O at 3.21 Å]", "Ca": "4 O (1 at 2.15 and 3 at 2.19 Å) [CaO₄ tetrahedron]", "O1": "1 Ca at 2.15 Å and 6 Na (3 at 2.24 and 3 at 2.76 Å)", "O2": "1 Ca at 2.19 Å and 7 Na (5 at 2.31 to 2.53 and 2 at 2.86 Å)"}, "shortest_distances_of_other_pairs_Å": {"Na–Ca": 2.88, "Na–Na": 2.94}, "lowest_mixture_of_other_formulas": [{"formula": "Na2O", "space_group": "Fm-3m", "share_of_atoms": 0.818, "formation_energy_eV_per_atom": -1.356, "structure_is_from": "the Materials Project"}, {"formula": "CaO", "space_group": "Fm-3m", "share_of_atoms": 0.182, "formation_energy_eV_per_atom": -3.219, "structure_is_from": "the Materials Project"}], "energy_above_that_mixture_meV_per_atom": 103}, "structure": {"cell": {"a": 7.869, "c": 5.957}, "sites": [["Na", "6c", 0.1344, 0.8656, 0], ["Na", "6c", 0.4601, 0.5399, 0.3307], ["Ca", "2b", "1/3", "2/3", 0.7296], ["O", "2b", "1/3", "2/3", 0.0911], ["O", "6c", 0.1816, 0.8184, 0.6064]], "relaxed_in": "r²SCAN", "before_relaxation": {"source": "a guess, made by putting other elements into a known structure and scaling its cell", "space_group": "P6_3mc", "cell": {"a": 7.886, "c": 6.097}, "sites": [["Na", "6c", 0.1408, 0.8592, 0], ["Na", "6c", 0.4628, 0.5372, 0.3257], ["Ca", "2b", "1/3", "2/3", 0.7216], ["O", "2b", "1/3", "2/3", 0.0566], ["O", "6c", 0.1901, 0.8099, 0.6101]]}}, "notes_on_the_results": {"notes": ["DFT reaches this structure both by itself and after a learned potential has taken the relaxation's first steps. No distortion of lower symmetry was looked for, except any that an order of spins or orbitals brings, so the crystal may be unstable against one.", "Through its 4 O, Na1 shares edges with 4 Na and 1 Ca, and corners with 15 Na (Na–O–Na 87 to 152°) and 2 Ca. Through its 5 O, Na2 shares edges with 8 Na and 2 Ca, and corners with 13 Na (Na–O–Na 117 to 152°) and 1 Ca. Through its 4 O, Ca shares edges with 9 Na, and corners with 9 Na.", "Another structure of this formula, one built by analogy in space group P4_2/nmc, lies 77 meV per atom below the crystal. That structure has a formation energy of −1.669 eV per atom and 14.7 Å³ per atom, and is listed with 22 atoms in its primitive cell. On its own mesh of k-points, that structure's gap is 2.7 eV in r²SCAN.", "The relaxed crystal is itself among the listed phases, one built by analogy.", "No moments survive from a start with parallel spins.", "The band gap is indirect, from a point near k = (0.48, 0.04, 0.38) to Γ. The least direct gap lies at Γ. Here k is in the reciprocal axes of the conventional cell."]}, "run_times": {"relaxation_and_ground_state": ["The learned potential PET-MAD, first guess at the structure, which DFT may not use (22 atoms): 13 s on 4 vCPUs (AMD EPYC).", "r²SCAN single point, 3 runs (22 atoms): from 26 s to 27 s (both of those: 36 k-points, spin-polarised) on 4 vCPUs (Intel Xeon), summing to 79 s.", "r²SCAN relaxation, 2 runs (22 atoms, 36 k-points, 5 steps): 22 to 24 s each on 4 vCPUs (Intel Xeon).", "r²SCAN single point with band energies (22 atoms, 36 k-points, bands at 47 k-points): 12 s on 16 vCPUs (Intel Xeon).", "r²SCAN single point with band energies, 2 runs (22 atoms, 36 k-points): 27 s (bands at 18 k-points) and 36 s (bands at 21 k-points) on 4 vCPUs (Intel Xeon).", "Together these used 17 vCPU-minutes."]}}